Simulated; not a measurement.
{"formula": "LiFePO4", "space_group": "Pnma", "property": "relaxed structure and ground state", "method": {"name": "LAK", "program": "VASP 6.6.1", "in_general": "The crystal is relaxed with density functional theory in VASP, a plane-wave PAW code, using LAK, a meta-GGA functional, with spin. DFT starts from a learned potential's guess (PET-MAD or PET-OMat) where that lies near the starting structure, and from the starting structure too where the guess goes far. A few collinear magnetic orders are tried wherever a moment survives, and the relaxation keeps the starting symmetry unless such an order lowers it. All this is at 0 K, for perfectly ordered crystals, without zero-point energy, spin–orbit coupling, a Hubbard U or long-range dispersion forces. VASP gives the energies, forces and stresses, and our own optimiser moves the atoms and the cell, with the stress corrected for the finite cutoff."}, "values": {"volume_Å3_per_atom": 10.5, "density_g_per_cm3": 3.56, "formation_energy_eV_per_atom": -2.28, "band_gap_eV": 1.48, "least_direct_gap_eV": 1.5, "magnetic_order": "antiferromagnetic", "net_spin_moment_μB_per_formula_unit": 0.0, "largest_atomic_spin_moment_μB": 3.45}, "structure": {"cell": {"a": 10.42, "b": 6.018, "c": 4.689}, "sites": [["Li", "4a", 0, 0, 0], ["Fe", "4c", 0.2172, 0.25, 0.4739], ["P", "4c", 0.4054, 0.25, 0.9205], ["O", "4c", 0.0416, 0.25, 0.7069], ["O", "4c", 0.4045, 0.25, 0.245], ["O", "8d", 0.1654, 0.5466, 0.2885]], "relaxed_in": "LAK", "starting_structure": "a measured one from the Crystallography Open Database", "before_relaxation": {"space_group": "Pnma", "cell": {"a": 10.336, "b": 6.006, "c": 4.693}, "sites": [["Li", "4a", 0, 0, 0], ["Fe", "4c", 0.2178, 0.25, 0.4749], ["P", "4c", 0.4051, 0.25, 0.9184], ["O", "4c", 0.0426, 0.25, 0.7055], ["O", "4c", 0.4029, 0.25, 0.2431], ["O", "8d", 0.1657, 0.5468, 0.285]]}}, "measured": ["Measured at 293 K: a = 10.336 Å, b = 6.006 Å and c = 4.693 Å (Janssen et al., Chemistry of Materials, 2013; COD 4001845). The relaxed volume is 0.9% larger. In the measured cell, the relaxed fractional coordinates put every atom within 0.02 Å of its measured place."], "notes_on_the_results": {"notes": ["Relaxed LiFePO₄: space group Pnma, 28 atoms in the primitive cell, 10.50 Å³ per atom, 3.56 g/cm³", "Neighbours: Li has 6 O (2 at 2.08, 2 at 2.16 and 2 at 2.21 Å) [LiO₆ octahedron, angles 71 to 109°]. Fe has 6 O at 2.06 to 2.27 Å [FeO₆ octahedron, uneven bonds, angles 65 to 120°]. P has 4 O (1 at 1.52, 1 at 1.54 and 2 at 1.56 Å). O1 has 1 P at 1.54 Å, 2 Li at 2.08 Å and 1 Fe at 2.13 Å. O2 has 1 P at 1.52 Å, 2 Li at 2.16 Å and 1 Fe at 2.23 Å. O3 has 1 P at 1.56 Å, 2 Fe at 2.06 and 2.27 Å and 1 Li at 2.21 Å. The shortest Li–Li distance is 3.01 Å, Li–Fe 3.31 Å and Fe–Fe 3.88 Å.", "Formation energy: −2.280 eV per atom, from bcc Li (space group Im-3m), ferromagnetic bcc Fe (space group Im-3m), black P (space group Cmce; measured enthalpies start from red P or else from white P, which lies higher) and O₂ molecules.", "Magnetism: antiferromagnetic, with no net moment. Spins are opposed in all of the Fe–Fe pairs at 3.88 Å and in none at 4.69 Å. The spins form alternating (010) layers, 3.0 Å apart. The moments within atomic spheres, whose radii are about 0.4 of each atom's shortest bond and so grow with it, are Fe ±3.45 μB.", "This is the lowest state found from 15 collinear starts. On the structure relaxed from parallel spins, rougher runs with fewer k-points give the states these energies in meV per Fe, by the share of Fe–Fe pairs that are opposed: half at 3.88 Å, half at 5.44 Å and none at 5.62 Å, −19.8; half at 3.88 Å, half at 5.44 Å and all at 5.62 Å, −19.4; half at 3.88 Å, half at 5.44 Å and half at 5.62 Å, −19.1; this order (all at 3.88 Å, all at 5.44 Å and none at 5.62 Å), −16.2; parallel, 0. With the full k-points, and relaxed only where that promised a gain, this state lies 16.2 meV per Fe below parallel spins. This order promised next to none, so its structure is the one to which the parallel start relaxed. The order that is lowest in the list ends 4.4 meV per Fe above this one. The list leaves out further states, from −12.8 up.", "Band gap (LAK): 1.48 eV, indirect, from the zone-boundary point k = (0, 0.5, 0.5) to Γ. The least direct gap is 1.50 eV, at the zone-boundary point k = (0, 0.5, 0.5). Here k is in the reciprocal axes of the conventional cell."]}, "run_times": {"this_calculation": ["The learned potential PET-OMat, first guess at the structure, which DFT may not use (28 atoms): 9 s on 4 vCPUs (Intel Xeon).", "VASP, LAK single point, 10 runs (28 atoms, light settings): from 3.2 min (18 k-points) to 16 min (18 k-points, spin-polarised) on 4 vCPUs (AMD EPYC), summing to 86 min.", "VASP, LAK single point, 14 runs (spin-polarised): from 9.9 min (56 atoms, 9 k-points, light settings) to 92 min (56 atoms, 45 k-points) on 16 vCPUs (Intel Xeon), summing to 5.3 h.", "VASP, LAK single point, 2 runs (56 atoms, spin-polarised): 52 min (48 k-points) and 2.0 h (45 k-points) on 32 vCPUs.", "The learned potential PET-OMat, finite-difference Hessian to precondition DFT's relaxation, 3 runs: from 16 s (28 atoms) to 20 s (56 atoms) on 4 vCPUs (Intel Xeon), summing to 52 s.", "VASP, LAK relaxation (28 atoms, 16 k-points, spin-polarised, 5 steps): 28 min on 16 vCPUs (Intel Xeon).", "VASP, LAK relaxation, 2 runs (56 atoms, 45 k-points, spin-polarised, 4 steps): 3.8 to 7.0 h each on 32 vCPUs.", "VASP, LAK single point with band energies (28 atoms, 96 k-points, bands at 95 k-points, spin-polarised): 79 min on 16 vCPUs (AMD EPYC).", "Together these used 554 vCPU-hours."]}}